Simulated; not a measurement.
{"formula": "RbKAu2F8", "space_group": "I-4", "property": "refractive index and optical absorption", "method": {"name": "r²SCAN by independent particles, moved to HSE06's gap, without excitons, local fields, phonons or spin–orbit coupling", "program": "dft", "known_error": "In our tests on 54 crystals with direct gaps over 1.2 eV, it missed the refractive index measured below the gap by 3% on average, while Abbe numbers were about a quarter too high, and absorption near the edge was often only half the measured."}, "notes": ["If p, d or f levels of Au form a band edge, spin–orbit coupling mixes them, which can brighten a weak or forbidden transition, though not one that parity forbids.", "If this gap lies between the filled and the empty d levels of Au, excitations within that shell can absorb light far below it.", "The onsets share the error of HSE06's gap. In our one test on a compound with trivalent Cu, Ag or Au, the mixed-valent AgO, HSE06's gap was a few tenths of an eV narrower than the measured one, though it often overstates other metals' gaps between d levels.", "The remaining notes are on the crystal's structure and ground state.", "In our tests on compounds of Rh, Ir, Pd, Pt or Au with oxygen or a halogen, the gap in r²SCAN was typically 30 to 50% narrower than HSE06's, which may itself be too wide.", "With spin–orbit coupling a gap in r²SCAN is usually too narrow, so it needn't be nearer the real one than the gap without."], "caution": "Some of these results are doubtful; see the notes after them.", "values": {"refractive_index_at_long_wavelengths": 1.6, "electronic_permittivity": 2.56, "refractive_index_at_589_nm": 1.62, "refractive_index_at_589_nm_by_polarisation": {"across c": 1.69, "along c": 1.47}, "birefringence_at_long_wavelengths": 0.199, "birefringence_at_589_nm": 0.215, "abbe_number": 44, "onset_of_direct_absorption_at_1_per_μm_eV": 4.8, "onset_above_band_gap_eV": 0.17, "onset_of_direct_absorption_at_10_per_μm_eV": 6.39, "direct_absorption_at_589_nm_per_μm": 0, "efficiency_of_an_ideal_solar_cell_0.5_μm_thick_by_direct_absorption_percent": 0.0}, "structure": {"cell": {"a": 6.196, "c": 10.448}, "sites": [["Rb", "2a", 0, 0, 0], ["K", "2c", 0, 0.5, 0.25], ["Au", "2b", 0, 0, 0.5], ["Au", "2d", 0, 0.5, 0.75], ["F", "8g", 0.0773, 0.302, 0.4921], ["F", "8g", 0.1231, 0.2127, 0.756]], "relaxed_in": "r²SCAN", "starting_structure": "a calculated one from the Alexandria database"}, "ground_state": {"method": "r²SCAN", "program": "dft", "energy_above_hull_meV_per_atom": 27, "magnetic_order": "none"}, "notes_on_the_results": {"notes": ["Every transition is moved up by 1.70 eV, which makes the least direct gap 4.72 eV, as in HSE06. The band gap in HSE06 is 4.62 eV, and without phonons nothing is absorbed between the two.", "The transition across r²SCAN's least direct gap, at Γ, is forbidden or nearly so: its Kane energy 2|p|²/m is under 0.01 eV. The first transition at that point whose mean Kane energy is 1 eV or more lies 2.87 eV higher.", "The polarisations' onsets lie close together: their spread, from where one reaches 1 per μm to where all do, is 0.06 eV.", "Up to 12 eV, the mean ε₂, smoothed by 0.1 eV, has peaks of 0.45 at 5.0 eV, 1.7 at 6.8 eV and 9.4 at 8.0 eV.", "Spin–orbit coupling, which is left out, narrows the least direct gap by 0.24 eV, and may move the onsets by as much.", "In hindsight, the test on AgO probably shows no error of HSE06's."]}, "run_times": {"this_property": ["HSE06 single point with band energies (12 atoms, 4×4×4 k-mesh, bands at 3 k-points): 58 s on 16 vCPUs (Intel Xeon).", "r²SCAN single point with independent-particle optics (12 atoms, 5×5×5 k-mesh, 98 bands, k·p interpolation between the k-points): 63 s on 4 vCPUs (Intel Xeon).", "r²SCAN single point with independent-particle optics (12 atoms, 5×5×5 k-mesh, 1 k-point for the optics, 21 empty bands): 27 s on 4 vCPUs (Intel Xeon).", "Together these used 21 vCPU-minutes."]}}